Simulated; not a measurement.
{"formula": "KGdFeO3", "space_group": "Cmcm", "property": "magnetic ordering temperature, exchange couplings and magnons", "method": {"name": "r²SCAN linear response, with a classical Monte Carlo", "program": "The DFT code and UppASD 6.0.2"}, "notes": ["These values belong to the calculated collinear order, which may well not be the real one, and another order would have others.", "The spins are turned slightly, with all the electrons free to relax, and the energy is mapped on E = −Σ J e·e over pairs of unit vectors, so a positive J favours parallel spins.", "The response leaves out the U with which the crystal was relaxed.", "The Curie–Weiss temperature is much rougher than an ordering temperature, and can have the wrong sign where couplings compete.", "A coupling's neighbours are the number of such pairs that an atom of its first site has, on average.", "An element's sites are numbered as they come in the structure.", "The remaining notes are on the crystal's structure and ground state.", "In our tests on oxides, the gap in r²SCAN with a U missed measured ones by 0.5 eV on average, and was about as often too wide as too narrow.", "r²SCAN+U can choose the wrong magnetic order, or give one to a crystal that really has none."], "caution": "Some of these results are doubtful; see the notes after them.", "values": {"curie_temperature_K": 76, "mean_field_temperature_K": 172, "curie_weiss_temperature_K": -156, "model_keeps_the_order": true, "magnon_bandwidth_meV": 28, "spin_wave_stiffness_meV_Å2": 32, "exchange_stiffness_pJ_per_m": 0.37, "mean_spins_with_what_they_induce_μB": {"Gd": 6.97, "Fe": 3.97}, "chief_couplings": [{"pair": "Gd–Fe", "distance_Å": 3.09, "neighbours": 4, "spins": "opposed", "J_meV": -11.2}, {"pair": "Gd–Gd", "distance_Å": 3.61, "neighbours": 2, "spins": "parallel", "J_meV": -1.3}, {"pair": "Fe–Fe", "distance_Å": 3.61, "neighbours": 2, "spins": "parallel", "J_meV": 2.8}, {"pair": "Fe–Fe", "distance_Å": 6.18, "neighbours": 4, "spins": "parallel", "J_meV": -0.8}, {"pair": "Fe–Fe", "distance_Å": 6.48, "neighbours": 4, "spins": "parallel", "J_meV": 0.09}]}, "structure": {"cell": {"a": 3.612, "b": 12.443, "c": 9.215}, "sites": [["K", "4c", 0, 0.3032, 0.25], ["Gd", "4a", 0, 0, 0], ["Fe", "4c", 0, 0.5798, 0.25], ["O", "4c", 0, 0.9798, 0.25], ["O", "8f", 0, 0.3881, 0.5496]], "relaxed_in": "r²SCAN+U (U = 2.5 eV on Fe)", "starting_structure": "a calculated one from the Open Quantum Materials Database"}, "ground_state": {"method": "r²SCAN+U", "program": "dft", "energy_above_hull_meV_per_atom": 166, "magnetic_order": "ferrimagnetic", "kind_of_order_is_decided_in_this_method": false}, "notes_on_the_results": {"notes": ["In this calculation it is an insulator. The moments on O1 (0.18 μB) and O2 (0.15 μB) count as induced, and not as spins. Induced moments are by Hirshfeld's partitioning.", "All of one atom's couplings add up to: Gd +41.9, Fe +47.0 meV. In such a sum each counts as positive where it favours this order. The model fades them out between 7 and 14 Å, and each sum is of the faded ones, though the chief couplings are given whole. In the model, parallel spins lie 45 meV per spin above this order, with the structure held.", "In the model this order is stable against every small turn, so no spiral, canting or other order lies lower.", "In one direction its order has next to no stiffness, since its layers or chains are hardly coupled or since couplings cancel, and a lone layer or chain of such spins never quite orders. So the Monte Carlo's figure is only an estimate: the temperature at which the order spreads across the finite sample that was simulated, or across one of its layers. Whether and where the real crystal orders would depend on its anisotropy and on quantum fluctuations, which are left out. In a ferrimagnet the Curie–Weiss temperature describes only the susceptibility far above the transition, and says little about the transition itself.", "The magnons are from linear spin-wave theory without anisotropy. Their stiffness is the geometric mean of three principal values that run from 2.6 to 130 meV Å².", "The response is on a k-mesh of 144 points, with a smearing of 0.05 eV.", "With the same couplings, quantum spins that all had one S would have mean-field and Curie–Weiss temperatures (S + 1)/S times as large as these classical ones. But the model's moments differ in size, and if the real spins do too, no such factor holds.", "For Cr, Mn, Fe and Ni, r²SCAN's couplings are usually too strong (judging by Alaei et al., arXiv:2504.15764). Classical spins order too low, which partly hides that in the temperature.", "The remaining notes are on the crystal's structure and ground state.", "The lowest calculated mixture of competing phases rests on the fitted energy of Fe, with which that metal's compounds are usually off by 0.1 eV for each of its atoms, and seldom by over 0.3. Alloys and other metal-rich compounds of Fe are left out in r²SCAN+U, and one of them might lower the mixture.", "The magnetic order is undecided, since the lowest states are too close to rank with confidence.", "The gap depends on the order: in r²SCAN+U and on the same k-points, another state, with opposed spins and no net moment, has a gap that is 0.22 eV wider."]}, "run_times": {"this_property": ["r²SCAN single point (12 atoms, 96 k-points, spin-polarised, light settings): 61 s on 4 vCPUs (Intel Xeon).", "r²SCAN single point with exchange couplings (12 atoms, 144 k-points, spin-polarised): 12 min on 4 vCPUs (Intel Xeon).", "UppASD, classical Heisenberg Monte Carlo temperature scan with the model's ground state and spin waves (4 spins and 426 couplings per cell, supercells of some thousands of spins): 3.7 min on 2 vCPUs (AMD EPYC).", "Together these used 59 vCPU-minutes."]}}